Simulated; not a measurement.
{"formula": "BiTaO4", "space_group": "Pnc2", "property": "Bader charges", "method": {"name": "r²SCAN, with Bader's analysis of the density", "program": "our DFT code", "known_error": "In our tests on over 100 crystals, our DFT code's and VASP's mean charges of an element differed by 0.01 e in the median, and by about 0.3 e at most, in perchlorates, where our DFT code's match a calculation with all the electrons."}, "notes": ["A Bader charge is not an oxidation state: in a salt it's usually smaller, and in an alloy it also counts how the atoms share the space.", "Our own script averages the atoms' charges, and gives any maximum of the density on a bond between two like atoms of a non-metal or metalloid to those atoms.", "The values leave out spin–orbit coupling.", "The remaining notes are on the crystal's structure and ground state.", "With spin–orbit coupling a gap in r²SCAN is usually too narrow, so it needn't be nearer the real one than the gap without."], "caution": "The crystal's structure or ground state is in some doubt; see the notes after the results.", "structure": {"cell": {"a": 5.431, "b": 5.301, "c": 5.718}, "sites": [["Bi", "2a", 0, 0, 0], ["Ta", "2b", 0.5, 0, 0.3983], ["O", "4c", 0.2023, 0.1644, 0.3031], ["O", "4c", 0.3573, 0.742, 0.1037]], "relaxed_in": "r²SCAN", "starting_structure": "a calculated one from the Alexandria database"}, "values": {"mean_charges_e": {"Bi": 2.06, "Ta": 2.97, "O": -1.26}, "mean_basin_volumes_Å3": {"Bi": 17.7, "Ta": 9.6, "O": 13.7}}, "ground_state": {"method": "r²SCAN", "program": "our DFT code", "energy_above_hull_meV_per_atom": 61, "magnetic_order": "none"}, "notes_on_the_results": {"notes": ["The remaining notes are on the crystal's structure and ground state.", "The crystal lies 61 meV per atom above another structure of this formula, a measured one (COD 1532721) in space group Pnna.", "Without spin–orbit coupling, a wide gap in r²SCAN of an oxide of Bi is typically within about 10% of the measured edge of absorption."]}, "run_times": {"this_property": ["Our DFT code, r²SCAN single point with Bader charges (12 atoms, 250 k-points): 17 s on 4 vCPUs (AMD EPYC)."]}}